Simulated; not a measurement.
{"formula": "Zr3AuS", "space_group": "Cmcm", "property": "Bader charges", "method": {"name": "r²SCAN, with Bader's analysis of the density", "program": "our DFT code", "known_error": "In our tests on over 100 crystals, our DFT code's and VASP's mean charges of an element differed by 0.01 e in the median, and by about 0.3 e at most, in perchlorates, where our DFT code's match a calculation with all the electrons."}, "notes": ["A Bader charge is not an oxidation state: in a salt it's usually smaller, and in an alloy it also counts how the atoms share the space.", "Our own script averages the atoms' charges, and gives any maximum of the density on a bond between two like atoms of a non-metal or metalloid to those atoms.", "Electrons between the atoms, as in an electride, count as an atom's unless the density has a maximum there.", "The values leave out spin–orbit coupling."], "structure": {"cell": {"a": 3.694, "b": 11.449, "c": 9.533}, "sites": [["Zr", "4c", 0, 0.0609, 0.25], ["Zr", "8f", 0, 0.3589, 0.0601], ["Au", "4c", 0, 0.7494, 0.25], ["S", "4a", 0, 0, 0]], "relaxed_in": "r²SCAN", "starting_structure": "a calculated one from the Open Quantum Materials Database"}, "values": {"mean_charges_e": {"Zr": 1.37, "Au": -2.21, "S": -1.89}, "mean_basin_volumes_Å3": {"Zr": 16.6, "Au": 29.9, "S": 21.0}}, "ground_state": {"method": "r²SCAN", "program": "our DFT code", "energy_above_hull_meV_per_atom": 0, "magnetic_order": "none"}, "run_times": {"this_property": ["Our DFT code, r²SCAN single point with Bader charges (10 atoms, 450 k-points): 38 s on 4 vCPUs (AMD EPYC)."]}}